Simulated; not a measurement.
{"reaction": "[Mn(C₂H₅O₇P₂)(H₂O)₄]⁻ ⇌ [Mn(C₂H₄O₇P₂)(H₂O)₄]²⁻ + H⁺", "what": "Loss of a proton from Mn(II) with 1 × 1-hydroxyethane-1,1-diphosphonate, at a net charge of −1", "ligand": {"name": "1-hydroxyethane-1,1-diphosphonate", "as_a_neutral_molecule": "C₂H₈O₇P₂", "SMILES_without_its_movable_protons,_and_with_its_donors_numbered": "[O-:1]P([O-:2])(=[O:3])C(C)([O-:7])P([O-:4])([O-:5])=[O:6]"}, "about": "An equilibrium in water at 25 °C and infinite dilution, of the sort that decides what wet etches, cleans and polishes dissolve and keep in solution. A complex here has one central atom, and is given in its lowest form found, with whatever number of bound waters that has. Ions and ligands are crossed to fill series, so many of these species would really precipitate, polymerise or react further, or form too slowly to be seen, and none of that is considered.", "series": ["Loss of a proton from M(II) with 1 × 1-hydroxyethane-1,1-diphosphonate, at a net charge of −1", "Loss of a proton from Mn(II) with 1 × L, at a net charge of −1", "Loss of a proton from Mn(II) with n × 1-hydroxyethane-1,1-diphosphonate, at a net charge of +1 − 2n", "Loss of a proton from Mn(II) with 1 × 1-hydroxyethane-1,1-diphosphonate, at a net charge of q"], "method": {"solvent": "There are two models of the water, both inside a continuum. The fuller one gives each solute 12 explicit outer waters, beyond any that are bound to its centre. The other has no outer waters. The continuum has no hydrogen bonds, and hydrates small or highly charged ions too weakly, so without outer waters a reaction that neutralises charge is often too favourable by many powers of ten.", "structures": "The learned potential OrbMol-v2, with a cheap continuum and corrections from DFT, searched the number of bound waters, the donors, the protons' places, the shape and the conformation. The lowest forms were then relaxed in B3LYP-D4 by PySCF, in C-PCM water with SMD's radii, with def2-SVP on H to F, def2-TZVP on heavier atoms (less the main groups' f functions), and diffuse functions on N, chalcogens and halogens. They were ranked by their free energy in ωB97M-V, the main method, less 8 kJ/mol for each bound water, which is our estimate of its gain from outer waters. The lowest was given outer waters, as were any close second and any likely form with one or two more bound waters, which may last only among outer ones. The lowest of those was then taken, by that method and the potential's vibrations, or by DFT's own where those were in doubt. It's used in every method. The model with no outer waters uses the form from which that cluster was begun, which needn't be its own lowest. Except under its clusters, a species is described below as it is with no outer waters.", "outer_waters": "The learned potential searched about 250 arrangements of the outer waters on that form, and B3LYP-D4 relaxed the whole of the likeliest cluster in which the solute keeps its protons and ligands. Its vibrations are from one-sided differences of DFT's forces, less the potential's estimate of their anharmonic error. A solute X has the chemical potential of X(H₂O)₁₂, less that of (H₂O)₁₂ at a twelfth of the liquid's concentration. One minimum so stands for the liquid's many arrangements. Bound waters may come off as it relaxes, which leaves more than 12 outer ones, and those further ones are subtracted at water's own chemical potential. The solute's conformation isn't searched again among the waters, so it may keep an inner hydrogen bond that they would really open. A free ligand, or an ion with only water's ligands, usually has the mean of two or three independent searches. Any CCSD(T) value with outer waters is ωB97M-V's, plus what CCSD(T) changes in the reaction without them, in which each proton is for this counted as H₃O⁺ less H₂O. There is none if a species has another form among the waters.", "free_energies": "All methods share the terms for nuclear motion: a rigid rotor with B3LYP-D4's unscaled harmonic vibrations, from differences of its forces, with Grimme's free-rotor entropy for modes under about 100 cm⁻¹. Small imaginary wavenumbers, which waters' nearly free turns often give, count as real. The terms include the spin's multiplicity and the symmetry number, which for a complex and its clusters is that of its donors on the nearest ideal polyhedron, halved if it's chiral and its ligand isn't. A linear complex has the whole molecule's, if that is larger. Other forms, conformers and orbital degeneracy aren't counted. Solutes are at 1 mol/L, and water is the pure liquid.", "stand_ins": "So it searched again, with a closed-shell element standing in for the centre, for the forms and outer waters of [Mn(C₂H₅O₇P₂)(H₂O)₄]⁻, and for the forms and outer waters of [Mn(C₂H₄O₇P₂)(H₂O)₄]²⁻. DFT relaxed both results with the real element, and the second was taken if it was clearly lower or a new form.", "energies": "Final energies are single points by PySCF, in the def2-TZVPD basis with density fitting, in SMD's continuum of water at 25 °C, with SMD18's radii for Br and I and at least 2 Å for each metal. Elements past Kr have def2's scalar-relativistic core potentials, and there is no other relativity, no spin–orbit coupling and no counterpoise correction. The second continuum is C-PCM, with 1.2 times the van der Waals radii (1.32 Å for H, and at least 2.4 Å for metals) and no surface tensions. The values in a vacuum are on the same structures. There most ions with two or more negative charges don't bind their last electrons, which only the basis holds in. Open shells are unrestricted. Several fillings of the centre's open shell were tried where its levels lie close.", "water": "With outer waters, a water molecule's chemical potential is the step from (H₂O)₁₂ to (H₂O)₁₃, by the means of about 16 searches of each. Without them, it's that of one molecule in the continuum, at 55.34 mol/L.", "protons": "With outer waters, the proton's chemical potential is calculated, as the step from (H₂O)₁₂ to H⁺(H₂O)₁₂. Without them it isn't calculated: its hydration free energy is −1112.5 kJ/mol, which Tissandier and colleagues derived from measurements (as given by Kelly, Cramer and Truhlar, J. Phys. Chem. B 111, 408).", "properties": "Charges, spins and Wiberg's bond orders are of ωB97M-V's orbitals in SMD, in intrinsic atomic orbitals that are built on the free atoms' Hartree–Fock orbitals. The frontier levels are that calculation's too, where the lowest empty one is often a diffuse state, and the dipole is about the centre of mass.", "tests": "Of 464 species that were searched again with twice the starts, 13 came out over 14 kJ/mol lower with outer waters, which is 2.5 powers of ten in a constant, and 13 as much higher. The largest fall was 25 kJ/mol. Of 925 searches of outer waters on ions that had several, 1 ended over 25 kJ/mol above their middle one, or the lower of two. Such a stray is left out, but wouldn't be noticed in a complex with a ligand, which nearly always has only one. In 189 reactions with no outer waters, ωB97M-V/def2-QZVPPD was 2.9 kJ/mol from the main method on average (4.2% of their free energies' mean size). In 189 reactions with no outer waters, ωB97M-V by Psi4 was 0.9 kJ/mol from the main method on average (1.3% of their free energies' mean size).", "runs": "The runs below include those on rival forms, whose warnings needn't apply to the forms that are used."}, "results": [{"model": "with 12 outer waters", "equation": "[Mn(C₂H₅O₇P₂)(H₂O)₄]⁻ ⇌ [Mn(C₂H₄O₇P₂)(H₂O)₄]²⁻ + H⁺", "known_error": "Against 183 pKa values of complexes and oxoacids that were measured, or follow from measured constants, ωB97M-V's values with 12 outer waters were 1.6 powers of ten off on average (26% of their mean size), with a mean error of −0.3. The other methods' average misses were: PBE0-D3(BJ) 2.2, r²SCAN-D4 2.6, CCSD(T) 2.1 (on 81). Between like-charged cases that differ only in the ion or the ligand, the 1548 changes were off by 55% of their measured mean size, and 90% of the 1221 of a power of ten or more had the right sign. Within one oxidation state, the 563 changes were off by 80% of their measured mean size, and 85% of the 362 of a power of ten or more had the right sign. The check of ωB97M-V, whose marks were 2 powers of ten, 50% and 85%, was missed. For the 29 with this case's charges, the mean error was +0.0, with a standard deviation of 1.6. For the 6 with this ion, the mean error was −0.4, with a standard deviation of 2.2. For the 4 with this ligand, the mean error was +0.4.", "scatter": "Independent searches of one solute's outer waters scatter by about 6 kJ/mol, which here is a standard deviation of about 1.4 in the value.", "pKa": {"ωB97M-V": 4.2, "PBE0-D3(BJ)": 3.7, "r²SCAN-D4": 2.8}, "agreement": "The 3 methods agree in sign, and span 1.4, or 33% of ωB97M-V's value. They share the structures and the model of the water, whose errors aren't in that spread."}, {"model": "with no outer waters", "equation": "[Mn(C₂H₅O₇P₂)(H₂O)₄]⁻ ⇌ [Mn(C₂H₄O₇P₂)(H₂O)₄]²⁻ + H⁺", "known_error": "Against 184 pKa values of complexes and oxoacids that were measured, or follow from measured constants, ωB97M-V's values with no outer waters were 3.7 powers of ten off on average (61% of their mean size), with a mean error of −1.6. The other methods' average misses were: PBE0-D3(BJ) 3.7, r²SCAN-D4 3.6, LC-ωPBE-D3(BJ) 3.8, CCSD(T) 4.3 (on 98). Between like-charged cases that differ only in the ion or the ligand, the 1583 changes were off by 91% of their measured mean size, and 87% of the 1256 of a power of ten or more had the right sign. Within one oxidation state, the 564 changes were off by 118% of their measured mean size, and 85% of the 363 of a power of ten or more had the right sign. The check of ωB97M-V, whose marks were 2 powers of ten, 50% and 85%, was missed. For the 29 with this case's charges, the mean error was +2.8, with a standard deviation of 2.9. For the 6 with this ion, the mean error was −0.8, with a standard deviation of 2.0. For the 4 with this ligand, the mean error was +0.4.", "pKa": {"ωB97M-V": 8.2, "PBE0-D3(BJ)": 11.0, "r²SCAN-D4": 9.4, "LC-ωPBE-D3(BJ)": 10.8}, "agreement": "The 4 methods agree in sign, and span 2.8, or 34% of ωB97M-V's value. They share the structures and the model of the water, whose errors aren't in that spread.", "in_another_continuum": {"ωB97M-V in C-PCM": 12.1}}], "free_energy's_parts_kJ_per_mol": {"ωB97M-V energy in a vacuum": 1772.2, "ωB97M-V SMD solvation": -566.4, "the protons' cited hydration": -1112.5, "B3LYP-D4 nuclear motion, with spin and symmetry": -46.3, "total with no outer waters": 47.0, "ωB97M-V change to the model with outer waters": -23.0, "total with 12 outer waters": 24.0}, "species": [{"species": "[Mn(C₂H₅O₇P₂)(H₂O)₄]⁻", "spin": "sextet", "spins_tried": ["sextet"], "ωB97M-V_⟨S²⟩": 8.752, "coordination_number": 6, "shape": "octahedral", "opposite_each_other": ["H₂O and H₂O", "H₂O and phosphoryl O of C₂H₅O₇P₂", "H₂O and phosphoryl O of C₂H₅O₇P₂"], "bonds_to_the_centre": [{"donor": "phosphoryl O of C₂H₅O₇P₂", "B3LYP-D4_lengths_Å": [2.115, 2.181], "ωB97M-V_bond_orders": [0.21, 0.17]}, {"donor": "H₂O", "B3LYP-D4_lengths_Å": [2.233, 2.245, 2.254, 2.269], "ωB97M-V_bond_orders": [0.15, 0.14, 0.14, 0.14]}], "ωB97M-V_charges_e": {"Mn": 1.44, "C₂H₅O₇P₂": -2.55, "H₂O, on average": 0.03}, "ωB97M-V_spin_on_the_centre": 4.79, "the_ligands'_movable_protons_are_on": {"phosphoryl O": 1, "alcohol O": 1}, "most_positive_proton": {"on": "O", "ωB97M-V_charge_e": 0.431, "B3LYP-D4_bond_length_Å": 0.971}, "ωB97M-V_levels_eV": {"highest filled": -8.784, "lowest empty": 0.581}, "ωB97M-V_dipole_D": 24.79, "ωB97M-V_SMD_solvation_energy_kJ_per_mol": -509.6, "B3LYP-D4_zero_point_energy_kJ_per_mol": 506.9, "symmetry_number": 2, "searched": {"relaxations by the learned potential": 616, "constitutions ranked by DFT": 64, "forms that DFT began to relax": 18}, "other_forms": [{"form": "[Mn(C₂H₅O₇P₂)(H₂O)₃]⁻", "spin": "sextet", "shape": "octahedral", "donors": {"phosphoryl O of C₂H₅O₇P₂": 3, "H₂O": 3}, "the_ligands'_movable_protons_are_on": {"phosphoryl O": 1, "alcohol O": 1}, "free_energy_above_it_with_no_outer_waters_kJ_per_mol": {"ωB97M-V": -1.0, "PBE0-D3(BJ)": 1.1, "r²SCAN-D4": 4.8, "LC-ωPBE-D3(BJ)": -4.7}}, {"form": "[Mn(C₂H₅O₇P₂)(H₂O)₂]⁻", "spin": "sextet", "shape": "square pyramidal", "donors": {"phosphoryl O of C₂H₅O₇P₂": 3, "H₂O": 2}, "the_ligands'_movable_protons_are_on": {"phosphoryl O": 1, "alcohol O": 1}, "free_energy_above_it_with_no_outer_waters_kJ_per_mol": {"ωB97M-V": 14.1, "PBE0-D3(BJ)": 10.5, "r²SCAN-D4": 18.2, "LC-ωPBE-D3(BJ)": 4.8}}], "B3LYP-D4_harmonic_wavenumbers_cm⁻¹": "11i 33 52 62 86 91 96 98 124 133 139 151 164 187 193 205 226 236 240 241 254 263 278 283 291 297 307 328 328 342 351 366 384 401 429 448 468 471 477 484 505 524 529 538 564 627 776 813 882 916 950 981 993 1029 1044 1074 1092 1105 1145 1152 1336 1379 1438 1443 1574 1578 1587 1593 2904 3037 3120 3138 3250 3565 3754 3756 3758 3809 3810 3830 3832", "B3LYP-D4_atoms_Å": "Mn 0.000 0.000 0.000; O -1.906 -0.536 -0.915; P -3.138 -0.407 -0.038; O -3.058 -1.021 1.336; O -4.310 -1.130 -0.888; C -3.596 1.375 0.057; C -4.211 1.853 -1.263; O -4.559 1.529 1.117; P -2.081 2.412 0.511; O -1.038 1.455 1.130; O -1.533 3.039 -0.772; O -2.646 3.400 1.519; H -5.182 1.361 -1.423; H -3.559 1.625 -2.117; H -4.373 2.941 -1.233; O -0.428 -1.434 1.705; O 2.028 0.391 0.879; O 0.379 1.490 -1.620; O 0.978 -1.621 -1.223; H -5.133 -1.261 -0.388; H -4.259 2.312 1.623; H -1.423 -1.412 1.704; H -0.185 -2.357 1.532; H 2.794 0.244 0.301; H 2.229 -0.095 1.695; H -0.318 2.184 -1.378; H 1.236 1.941 -1.573; H 1.605 -2.194 -0.753; H 0.352 -2.226 -1.651", "forms_compared_with_outer_waters": {"about": "Each is from its own search, and as DFT left it. Their free energies are by ωB97M-V and the learned potential's vibrations, and are unsure by about 10 kJ/mol. ", "forms": [{"form": "[Mn(C₂H₅O₇P₂)(H₂O)₄]⁻", "spin": "sextet", "shape": "octahedral", "donors": {"phosphoryl O of C₂H₅O₇P₂": 2, "H₂O": 4}, "the_ligands'_movable_protons_are_on": {"phosphoryl O": 1, "alcohol O": 1}, "free_energy_kJ_per_mol": 0}, {"form": "[Mn(C₂H₅O₇P₂)(H₂O)₃]⁻", "spin": "sextet", "shape": "octahedral", "donors": {"phosphoryl O of C₂H₅O₇P₂": 3, "H₂O": 3}, "the_ligands'_movable_protons_are_on": {"phosphoryl O": 1, "alcohol O": 1}, "free_energy_kJ_per_mol": 18}]}, "its_clusters_with_outer_waters": [{"hydrogen_bonds_given_to_the_outer_waters": 6, "hydrogen_bonds_taken_from_them": 11, "ωB97M-V_charge_on_them_e": -0.27, "B3LYP-D4_bonds_to_the_centre_Å": {"phosphoryl O of C₂H₅O₇P₂": [2.136, 2.218], "H₂O": [2.212, 2.233, 2.275, 2.276]}, "ωB97M-V_chemical_potential_less_that_with_no_outer_waters_kJ_per_mol": -39.4}], "the_first_cluster's_B3LYP-D4_atoms_Å": "Mn 0.000 0.000 0.000; O -2.066 -0.455 -0.667; P -3.226 -0.314 0.321; O -2.963 -1.021 1.644; O -4.557 -0.860 -0.342; C -3.597 1.471 0.607; C -4.317 2.067 -0.606; O -4.504 1.576 1.709; P -1.994 2.422 0.935; O -0.932 1.376 1.341; O -1.594 3.114 -0.367; O -2.290 3.387 2.076; H -5.306 1.600 -0.718; H -3.745 1.909 -1.528; H -4.455 3.148 -0.464; O -0.333 -1.578 1.606; O 2.044 0.455 0.888; O 0.210 1.609 -1.534; O 0.930 -1.454 -1.384; H -4.638 -1.867 -0.424; H -4.083 1.265 2.544; H -1.302 -1.421 1.760; H -0.299 -2.514 1.298; H 2.618 -0.312 1.040; H 1.871 0.854 1.784; H -0.425 2.297 -1.172; H 1.115 1.996 -1.481; H 1.654 -1.979 -1.009; H 0.214 -2.107 -1.617; O 1.022 1.496 3.180; H 0.239 1.543 2.572; H 0.919 0.626 3.632; O -3.286 0.443 3.958; H -2.959 -0.144 3.244; H -2.560 1.074 4.169; O -1.298 -2.930 -1.711; H -1.745 -2.121 -1.378; H -1.170 -3.479 -0.907; O -0.819 -4.148 0.746; H -0.387 -4.988 0.963; H -1.699 -4.158 1.198; O -1.511 2.528 4.503; H -1.780 2.904 3.621; H -0.580 2.278 4.373; O -3.292 -3.693 1.776; H -3.639 -3.993 2.629; H -3.214 -2.704 1.834; O -3.928 5.484 1.732; H -3.612 6.180 2.327; H -3.326 4.707 1.900; O 2.790 2.394 -0.967; H 3.477 2.078 -1.573; H 2.717 1.699 -0.275; O -4.741 -3.465 -0.519; H -5.659 -3.767 -0.436; H -4.303 -3.715 0.331; O -2.748 5.549 -0.862; H -2.315 4.669 -0.734; H -3.217 5.681 -0.012; O 0.626 -1.083 4.136; H 1.447 -1.576 4.287; H 0.324 -1.356 3.236; O -1.708 0.427 -3.269; H -0.921 0.925 -2.976; H -2.024 0.061 -2.415"}, {"species": "[Mn(C₂H₄O₇P₂)(H₂O)₄]²⁻", "spin": "sextet", "spins_tried": ["sextet"], "ωB97M-V_⟨S²⟩": 8.752, "coordination_number": 6, "shape": "octahedral", "opposite_each_other": ["H₂O and H₂O", "H₂O and phosphoryl O of C₂H₄O₇P₂", "H₂O and phosphoryl O of C₂H₄O₇P₂"], "bonds_to_the_centre": [{"donor": "phosphoryl O of C₂H₄O₇P₂", "B3LYP-D4_lengths_Å": [2.12, 2.126], "ωB97M-V_bond_orders": [0.21, 0.21]}, {"donor": "H₂O", "B3LYP-D4_lengths_Å": [2.251, 2.256, 2.268, 2.276], "ωB97M-V_bond_orders": [0.14, 0.14, 0.13, 0.13]}], "ωB97M-V_charges_e": {"Mn": 1.43, "C₂H₄O₇P₂": -3.48, "H₂O, on average": 0.01}, "ωB97M-V_spin_on_the_centre": 4.79, "the_ligands'_movable_protons_are_on": {"alcohol O": 1}, "most_positive_proton": {"on": "O", "ωB97M-V_charge_e": 0.429, "B3LYP-D4_bond_length_Å": 0.971}, "ωB97M-V_levels_eV": {"highest filled": -8.414, "lowest empty": 0.648}, "ωB97M-V_dipole_D": 29.37, "ωB97M-V_SMD_solvation_energy_kJ_per_mol": -1075.9, "B3LYP-D4_zero_point_energy_kJ_per_mol": 475.8, "symmetry_number": 2, "searched": {"relaxations by the learned potential": 616, "constitutions ranked by DFT": 64, "forms that DFT began to relax": 18}, "other_forms": [{"form": "[Mn(C₂H₄O₇P₂)(H₂O)₃]²⁻", "spin": "sextet", "shape": "trigonal bipyramidal", "donors": {"phosphoryl O of C₂H₄O₇P₂": 2, "H₂O": 3}, "the_ligands'_movable_protons_are_on": {"alcohol O": 1}, "free_energy_above_it_with_no_outer_waters_kJ_per_mol": {"ωB97M-V": 9.7, "PBE0-D3(BJ)": 4.4, "r²SCAN-D4": 8.1, "LC-ωPBE-D3(BJ)": 3.4}}, {"form": "[Mn(C₂H₅O₇P₂)(OH)(H₂O)₂]²⁻", "spin": "sextet", "shape": "trigonal bipyramidal", "donors": {"phosphoryl O of C₂H₅O₇P₂": 2, "H₂O": 2, "OH": 1}, "the_ligands'_movable_protons_are_on": {"phosphoryl O": 1, "alcohol O": 1}, "free_energy_above_it_with_no_outer_waters_kJ_per_mol": {"ωB97M-V": 11.4, "PBE0-D3(BJ)": 6.0, "r²SCAN-D4": 10.2, "LC-ωPBE-D3(BJ)": 4.9}}], "B3LYP-D4_harmonic_wavenumbers_cm⁻¹": "57i 38 51 54 74 89 94 98 110 135 140 150 177 192 207 224 232 239 248 249 262 273 278 279 299 302 317 325 345 353 403 413 415 428 438 449 472 476 506 528 537 542 561 567 633 783 901 925 966 989 1003 1016 1038 1062 1074 1092 1098 1140 1322 1373 1438 1441 1573 1573 1585 1598 2778 2850 3029 3109 3130 3597 3756 3756 3811 3812 3833 3835", "B3LYP-D4_atoms_Å": "Mn 0.000 0.000 0.000; O 0.031 -1.658 1.320; P -0.407 -3.057 0.827; O -0.274 -4.119 1.913; O 0.322 -3.402 -0.479; C -2.251 -3.023 0.479; C -2.583 -3.991 -0.664; O -2.915 -3.480 1.684; P -2.902 -1.316 0.098; O -1.839 -0.672 -0.829; O -2.996 -0.550 1.428; O -4.247 -1.470 -0.593; H -3.673 -4.116 -0.740; H -2.210 -3.617 -1.628; H -2.131 -4.979 -0.481; O -0.020 1.766 -1.436; O 1.916 0.902 0.812; O -1.094 1.178 1.576; O 1.271 -1.188 -1.436; H -2.244 -4.006 2.162; H -0.690 1.684 -2.134; H 0.810 1.956 -1.903; H 1.848 1.799 1.175; H 2.667 0.932 0.198; H -1.911 0.570 1.595; H -1.413 2.044 1.281; H 0.952 -2.113 -1.162; H 1.012 -1.081 -2.364", "its_clusters_with_outer_waters": [{"hydrogen_bonds_given_to_the_outer_waters": 5, "hydrogen_bonds_taken_from_them": 11, "ωB97M-V_charge_on_them_e": -0.61, "B3LYP-D4_bonds_to_the_centre_Å": {"phosphoryl O of C₂H₄O₇P₂": [2.145, 2.179], "H₂O": [2.238, 2.248, 2.251, 2.26]}, "ωB97M-V_chemical_potential_less_that_with_no_outer_waters_kJ_per_mol": -69.5}], "the_first_cluster's_B3LYP-D4_atoms_Å": "Mn 0.000 0.000 0.000; O 0.289 -1.528 1.477; P 0.067 -3.034 1.208; O 0.538 -3.876 2.391; O 0.716 -3.433 -0.119; C -1.790 -3.317 1.049; C -2.065 -4.382 -0.014; O -2.324 -3.839 2.280; P -2.697 -1.747 0.628; O -1.862 -1.030 -0.466; O -2.749 -0.891 1.904; O -4.078 -2.113 0.098; H -3.134 -4.640 -0.011; H -1.796 -4.023 -1.015; H -1.485 -5.292 0.195; O -0.338 1.557 -1.603; O 1.878 1.073 0.624; O -1.101 1.177 1.553; O 1.046 -1.244 -1.553; H -2.136 -3.232 3.035; H -1.281 1.616 -1.855; H -0.089 2.458 -1.342; H 2.063 0.763 1.544; H 2.669 0.849 0.110; H -1.751 0.470 1.815; H -1.666 1.884 1.155; H 1.020 -2.130 -1.083; H 0.387 -1.352 -2.274; O 1.824 -0.141 3.124; H 1.220 -0.728 2.589; H 1.232 0.458 3.604; O -3.158 1.045 -1.619; H -2.713 0.272 -1.186; H -4.075 0.713 -1.742; O 0.546 -6.550 2.266; H 1.255 -6.848 2.855; H 0.537 -5.557 2.353; O 1.370 -6.067 -0.415; H 1.133 -6.397 0.477; H 1.143 -5.105 -0.356; O -5.471 -0.487 -1.563; H -6.211 -0.148 -1.036; H -4.972 -1.085 -0.945; O -2.874 2.903 0.356; H -3.044 2.285 -0.401; H -2.495 3.698 -0.048; O -1.942 -1.960 4.280; H -2.099 -1.402 3.484; H -0.969 -2.003 4.421; O -5.008 -4.421 2.802; H -4.075 -4.231 2.557; H -5.494 -3.617 2.512; O -6.193 -2.084 1.770; H -5.451 -2.107 1.111; H -5.937 -1.326 2.340; O 0.777 -2.499 4.684; H 0.737 -3.041 3.849; H 1.313 -1.726 4.433; O -1.304 -1.735 -3.011; H -1.667 -1.021 -3.556; H -1.629 -1.542 -2.095; O -4.940 0.047 3.123; H -4.123 -0.265 2.647; H -5.151 0.904 2.724"}], "run_times": ["a search by a learned potential (OrbMol-v2, with a cheap continuum), with single points and forces by B3LYP-D4 in C-PCM water in PySCF, 2 runs (31 to 32 atoms): 1,426 to 1,955 s each on 16 vCPUs (AMD EPYC).", "relaxation of the likeliest forms by B3LYP-D4 in C-PCM water, in PySCF, 5 runs (23 to 32 atoms): 459 to 2,559 s each on 16 vCPUs (AMD EPYC, Intel Xeon).", "a search by a learned potential (OrbMol-v2, with a cheap continuum and a closed-shell stand-in for the centre), with single points and forces by B3LYP-D4 in C-PCM water in PySCF, 2 runs (31 to 32 atoms): 1,615 to 1,621 s each on 16 vCPUs (AMD EPYC, Intel Xeon).", "a search by a learned potential (OrbMol-v2, with a cheap continuum), with single points by B3LYP-D4 in C-PCM water in PySCF (3 atoms): 18 s on 8 vCPUs (AMD EPYC).", "relaxation of the likeliest forms by B3LYP-D4 in C-PCM water, in PySCF (3 atoms): 17 s on 4 vCPUs (AMD EPYC).", "vibrations by B3LYP-D4 in C-PCM water, in PySCF (3 atoms): 5 s on 4 vCPUs (AMD EPYC).", "def2-TZVPD single points in PySCF, in four functionals in SMD water, and in ωB97M-V also in C-PCM and a vacuum (3 atoms): 11 s on 4 vCPUs (AMD EPYC).", "def2-TZVPD single points in PySCF, in four functionals in SMD water, and in ωB97M-V also in C-PCM and a vacuum, 13 runs (22 to 32 atoms): 876 to 2,392 s each on 8 vCPUs (AMD EPYC, Intel Xeon).", "vibrations by B3LYP-D4 in C-PCM water, in PySCF, 5 runs (25 to 29 atoms): 917 to 2,120 s each on 32 vCPUs (AMD EPYC, Intel Xeon).", "vibrations by B3LYP-D4 in C-PCM water, in PySCF (23 atoms): 1,116 s on 16 vCPUs (Intel Xeon).", "a search of outer waters by a learned potential (OrbMol-v2, with a cheap continuum), 3 runs (62 to 65 atoms): 998 to 1,624 s each on 32 vCPUs (AMD EPYC, Intel Xeon).", "relaxation with outer waters by B3LYP-D4 in C-PCM water, in PySCF, 6 runs (62 to 65 atoms): 1,617 to 2,241 s each on 32 vCPUs (AMD EPYC, Intel Xeon).", "a search of outer waters by a learned potential (OrbMol-v2, with a cheap continuum), with a closed-shell stand-in for the centre, 3 runs (62 to 65 atoms): 1,029 to 1,975 s each on 32 vCPUs (AMD EPYC, Intel Xeon).", "def2-TZVPD single points in PySCF, in three functionals in SMD water, 2 runs (64 to 65 atoms): 1,390 to 1,687 s each on 60 vCPUs (Intel Xeon).", "def2-TZVPD single points in PySCF, in three functionals in SMD water (62 atoms): 1,992 s on 32 vCPUs (AMD EPYC).", "vibrations with outer waters by B3LYP-D4 in C-PCM water, in PySCF, 14 runs (64 to 65 atoms): 2,347 to 5,672 s each on 32 vCPUs (AMD EPYC)."]}